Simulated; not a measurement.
{"formula": "PuB2", "space_group": "P6/mmm", "property": "magnetic ground state among collinear orders", "method": {"name": "r²SCAN", "program": "dft", "known_error": "On compounds of Ce, Yb and the actinides in our tests, it told rightly whether a magnet has a net moment or is an antiferromagnet in 29 of 41, and gave moments to 30 of 43 that have no magnetic order."}, "notes": ["The moments are spins alone, and a site's is that within a sphere whose radius is about 0.4 of its atom's shortest bond.", "The values with spin–orbit coupling rest on a further run, with no atom moved and the spins started along c. All the others leave it out.", "A partly filled 5f shell has several states in r²SCAN, and a calculation can end in one that is up to 0.1 eV per atom above the lowest, with another gap and another ranking of the magnetic orders. In our tests, r²SCAN's volumes for metals with moments on plutonium ran from 6% too small to 10% too large.", "The moments on plutonium are the spins alone, without the orbital moment, which opposes the spin and is usually as large or larger. The real moments on plutonium, and their order, may be quite different, and in many such metals they vanish. With five 5f electrons plutonium's real moment is about 1 μB at most, and with six it is zero, so a larger spin here doesn't mean a larger real moment.", "The fillings of the 5f orbitals in these states weren't compared, so some of the difference between them may not be a coupling of the spins.", "DFT can miss strong correlation in the 5f bands of plutonium, so the real states at the Fermi level may be quite different.", "r²SCAN can give a metal moments that are too large, or that the real one lacks, and can choose the wrong order."], "caution": "Some of these results are doubtful; see the notes after them.", "values": {"magnetic_order": "antiferromagnetic", "kind_of_order_is_decided_in_this_method": true, "net_moment_μB_per_formula_unit": 0.0, "site_moments_μB": {"Pu": [4.21, -4.21], "B": [0.05, -0.05]}, "with_spin_orbit": {"sizes_of_spin_moments_μB": {"Pu": 3.9}}, "without_it_on_the_same_k_points": {"sizes_of_spin_moments_μB": {"Pu": 4.22}}, "list_of_orders": [{"order": "the ground state's order (spins opposed in 2/3 of the Pu–Pu pairs at 3.19 Å, none at 4.01 Å and 2/3 at 5.53 Å)", "energy_meV_per_magnetic_atom": -119}, {"order": "spins opposed in 2/3 of the Pu–Pu pairs at 3.19 Å, none at 4.01 Å and 1/3 at 5.53 Å", "energy_meV_per_magnetic_atom": -109}, {"order": "spins opposed in 1/3 of the Pu–Pu pairs at 3.19 Å, none at 4.01 Å and 2/3 at 5.53 Å", "energy_meV_per_magnetic_atom": -104}, {"order": "spins opposed in 2/3 of the Pu–Pu pairs at 3.19 Å, all at 4.01 Å and 2/3 at 5.53 Å", "energy_meV_per_magnetic_atom": -85}, {"order": "parallel spins", "energy_meV_per_magnetic_atom": 0}]}, "structure": {"cell": {"a": 3.184, "c": 4.03}, "sites": [["Pu", "1a", 0, 0, 0], ["B", "2d", "1/3", "2/3", 0.5]], "relaxed_in": "r²SCAN", "starting_structure": "a measured one from the Crystallography Open Database"}, "ground_state": {"method": "r²SCAN", "program": "dft", "energy_above_hull_meV_per_atom": 26}, "notes_on_the_results": {"notes": ["By their coarse meshes of k-points, the list's energies can be several meV off.", "Spins are opposed in 2/3 of the Pu–Pu pairs at 3.18 Å and in none at 4.03 Å. The spins form alternating (100) layers, 2.8 Å apart.", "This is the lowest state found from seven collinear starts. The list's distances and energies, per Pu, are from rougher runs with fewer k-points, on the structure relaxed from parallel spins. With the two compared states relaxed and with the full k-points, this state lies 122 meV per Pu below parallel spins. The list leaves out further states, from −65 up.", "In its magnetic order, a distortion strains the crystal by up to 0.8%, which is averaged out in the structure that is given."]}}